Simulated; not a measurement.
{"formula": "CaHF", "space_group": "F-43m", "property": "Bader charges", "method": {"name": "r²SCAN, with Bader's analysis of the density", "program": "our DFT code", "known_error": "In our tests on over 100 crystals, our DFT code's and VASP's mean charges of an element differed by 0.01 e in the median, and by about 0.3 e at most, in perchlorates, where our DFT code's match a calculation with all the electrons."}, "notes": ["A Bader charge is not an oxidation state: in a salt it's usually smaller, and in an alloy it also counts how the atoms share the space.", "Our own script averages the atoms' charges, and gives any maximum of the density on a bond between two like atoms of a non-metal or metalloid to those atoms.", "The remaining notes are on the crystal's structure and ground state.", "The gap in r²SCAN is typically 20 to 30% too narrow, by our tests."], "structure": {"cell": {"a": 5.424}, "sites": [["Ca", "4a", 0, 0, 0], ["H", "4c", 0.25, 0.25, 0.25], ["F", "4d", 0.75, 0.75, 0.75]], "relaxed_in": "r²SCAN", "starting_structure": "a calculated one from the Materials Project"}, "values": {"mean_charges_e": {"Ca": 1.61, "H": -0.73, "F": -0.88}, "mean_basin_volumes_Å3": {"Ca": 12.4, "H": 12.3, "F": 15.2}}, "ground_state": {"method": "r²SCAN", "program": "our DFT code", "energy_above_hull_meV_per_atom": 24, "magnetic_order": "none"}, "run_times": {"this_property": ["Our DFT code, r²SCAN single point with Bader charges (3 atoms, 1,024 k-points): 5 s on 4 vCPUs (Intel Xeon)."]}}